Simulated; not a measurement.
{"formula": "La4SiTeS2", "space_group": "P2/m", "property": "orbital make-up of the electronic states", "method": {"name": "r²SCAN+rVV10, with Löwdin's projections of the states", "program": "our DFT code", "known_error": "In our tests on 61 crystals, our DFT code and VASP agreed within 0.05 eV on a centre and 1 point on a share nine times in ten, but another choice of orbitals often changes a share by 10 to 60% of itself, and typically moves a centre by 0.1 eV, or by 0.3 for an early metal's d and 0.7 for a metal's p."}, "notes": ["Our DFT code projects the states on free atoms' orbitals, made orthogonal by Löwdin's method, and our own script averages over energy, so counts and shares are approximate.", "A shell's centre is the mean energy of the middle 80% of its filled states, over all its element's atoms, and its marks are the means around their 10% and 90% points. Its count includes its share of the bonds, so a formally empty shell has one too.", "Energies are from the Fermi level, and states are counted down to −12 eV, or −17 for La 5d, Si 3p, Te 5s, Te 5p and S 3p. A shell may have gaps between its marks, so its centre is a mean and needn't be a level. Weight in a distant band can pull a mark far out, and the centre too.", "Densities of states are of both spins, and are converged to about 5%, except beside narrow peaks and in dips. Those at the Fermi level are averaged over about 0.1 eV, so beside a steep edge they take in its tail.", "The rest of the states lies in shells that aren't named, such as most elements' outer s, or in no orbital, as between the atoms. Most metals' empty p shells aren't projected on, so their neighbours' counts and shares take in part of that weight.", "The d shell of La is wide enough to take in part of the neighbours' states, so its weight in the filled states and at the Fermi level can be too high.", "The f shell of La is empty in the free atom, so its count is mixed in from other states, and its weight in the filled states and at the Fermi level depends much on the projection.", "These states are calculated without spin–orbit coupling, which would split Te 5p."], "structure": {"cell": {"a": 7.409, "b": 4.323, "c": 7.591, "beta": 109.3}, "sites": [["La", "2m", 0.2675, 0, 0.7717], ["La", "2n", 0.2565, 0.5, 0.2392], ["Si", "1a", 0, 0, 0], ["Te", "1f", 0, 0.5, 0.5], ["S", "1e", 0.5, 0.5, 0], ["S", "1g", 0.5, 0, 0.5]], "relaxed_in": "r²SCAN+rVV10", "starting_structure": "a calculated one from the Alexandria database"}, "values": {"filled_shells": {"La 5d": {"electrons_per_atom": 2.1, "centre_eV": null, "lower_mark_eV": null, "upper_mark_eV": -0.4}, "La 4f": {"electrons_per_atom": 0.2, "centre_eV": -2.16, "lower_mark_eV": -4.7, "upper_mark_eV": -0.2}, "Si 3p": {"electrons_per_atom": 3.0, "centre_eV": -1.36, "lower_mark_eV": -1.9, "upper_mark_eV": -0.9}, "Te 5s": {"electrons_per_atom": 1.5, "centre_eV": -11.93, "lower_mark_eV": -12.0, "upper_mark_eV": -11.8}, "Te 5p": {"electrons_per_atom": 4.3, "centre_eV": -3.64, "lower_mark_eV": -4.8, "upper_mark_eV": -3.1}, "S 3p": {"electrons_per_atom": 4.6, "centre_eV": -4.32, "lower_mark_eV": -5.0, "upper_mark_eV": -3.5}}, "states_at_the_fermi_level_per_eV_per_atom": 0.39, "mean_states_per_eV_per_atom_in_ranges_from_the_fermi_level": {"−1.5 to 0 eV": 0.53, "−0.3 to 0 eV": 0.39, "0 to 0.3 eV": 0.4, "0 to 1.5 eV": 0.73}, "shares_at_the_fermi_level_percent": {"La 5d": 72, "La 4f": 12, "Si 3p": 5, "S 3p": 3, "Te 5p": 2, "the rest": 5}, "states_at_the_fermi_level_per_eV_per_atom_of_its_element": {"La 5d": 0.56, "La 4f": 0.096, "Si 3p": 0.16, "Te 5s": 0.001, "Te 5p": 0.064, "S 3p": 0.05}}, "ground_state": {"method": "r²SCAN+rVV10", "program": "our DFT code", "energy_above_hull_meV_per_atom": 48, "magnetic_order": "none"}, "notes_on_the_results": {"notes": ["Part of La 5d lies far down, among the s bands, which pull its lower mark down to −8.0 eV, and can pull its centre too, which comes out at −2.86 eV, so neither is given as a value.", "Within 1.5 eV of the Fermi level the density of states, per eV and atom and averaged over about 0.1 eV, is highest (1.50) at the upper end of that range. Within 1.5 eV of the Fermi level it is lowest (0.16) at −0.75 eV."]}, "run_times": {"this_property": ["Our DFT code, r²SCAN+rVV10 single point with density of states (8 atoms, 200 k-points, 1,350-point k-mesh for the density of states): 31 s on 16 vCPUs (AMD EPYC)."]}}